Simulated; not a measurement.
{"formula": "Ca(PF6)F", "space_group": "P-1", "property": "electronic permittivity and Born charges", "method": {"name": "HSE06 perturbation theory, with the ions held, on the structure from r²SCAN", "program": "dft", "known_error": "In our tests of HSE06 on 19 crystals without moments, the electronic permittivity was typically 2% from the measured one, and at worst 35% too low."}, "notes": ["The indices and the reflectance, at normal incidence, hold well below the gap and above the vibrations, and the polarisability is by Clausius and Mossotti's relation. A single permittivity is a mean over directions, and the single index and the reflectance follow from the mean electronic permittivity. The principal indices are listed lowest first, and the birefringence is their spread.", "Tensors have x along a and y in the plane of a and b, and a Born tensor is that of the atom at its site's listed position, with a row for each direction of the field. An element's sites are numbered in the structure's order.", "The structure's stability wasn't tested in HSE06.", "The remaining notes are on the crystal's structure and ground state.", "The gap of a halide in r²SCAN is typically 25 to 35% too narrow, by our tests."], "values": {"electronic_permittivity": 1.97, "refractive_index": 1.41, "principal_refractive_indices": [1.396, 1.409, 1.411], "birefringence": 0.016, "reflectance_below_the_gap": 0.028, "electronic_polarisability_Å3_per_formula_unit": 6.21, "electronic_permittivity_tensor": [[1.98, -0.02, 0], [-0.02, 1.96, -0.01], [0, -0.01, 1.98]], "born_charges_e": [{"site": "Ca", "mean": 2.42, "tensor": [[2.42, -0.09, -0.01], [-0.1, 2.38, -0.08], [-0.05, -0.07, 2.46]]}, {"site": "P", "mean": 4.03, "tensor": [[3.91, -0.15, 0.01], [-0.12, 4.12, 0.09], [0.09, 0.08, 4.06]]}, {"site": "F1", "mean": -0.83, "tensor": [[-0.92, -0.15, 0.2], [-0.14, -0.68, 0.1], [0.21, 0.1, -0.88]]}, {"site": "F2", "mean": -0.94, "tensor": [[-0.79, 0.41, -0.05], [0.39, -1.38, 0.09], [-0.05, 0.1, -0.63]]}, {"site": "F3", "mean": -0.92, "tensor": [[-0.73, -0.09, -0.28], [-0.1, -0.75, -0.3], [-0.3, -0.29, -1.28]]}, {"site": "F4", "mean": -1.15, "tensor": [[-1.48, -0.01, 0.02], [-0.02, -0.93, 0.17], [0.01, 0.17, -1.03]]}, {"site": "F5", "mean": -0.81, "tensor": [[-0.96, -0.2, 0.23], [-0.2, -0.73, 0.12], [0.21, 0.11, -0.73]]}, {"site": "F6", "mean": -0.92, "tensor": [[-0.73, 0.34, 0.03], [0.35, -1.39, -0.1], [0.03, -0.11, -0.64]]}, {"site": "F7", "mean": -0.89, "tensor": [[-0.72, -0.07, -0.16], [-0.07, -0.64, -0.09], [-0.16, -0.1, -1.32]]}]}, "structure": {"cell": {"a": 4.449, "b": 7.227, "c": 6.987, "alpha": 75.19, "beta": 85.89, "gamma": 77.79}, "sites": [["Ca", "2i", 0.2188, 0.161, 0.3294], ["P", "2i", 0.3238, 0.3138, 0.8095], ["F", "2i", 0.0755, 0.1964, 0.9332], ["F", "2i", 0.0863, 0.5197, 0.8053], ["F", "2i", 0.1819, 0.3076, 0.6035], ["F", "2i", 0.267, 0.9003, 0.5957], ["F", "2i", 0.4296, 0.5692, 0.3066], ["F", "2i", 0.4404, 0.8918, 0.1903], ["F", "2i", 0.458, 0.3138, 0.0201]], "relaxed_in": "r²SCAN", "starting_structure": "a guess, made by putting other elements into another crystal's structure, and relaxing or resizing it with learned potentials"}, "ground_state": {"method": "r²SCAN", "program": "dft", "energy_above_hull_meV_per_atom": 0, "magnetic_order": "none"}, "run_times": {"this_property": ["HSE06 single point (18 atoms, 16 k-points): 13 s on 16 vCPUs (AMD EPYC).", "HSE06 DFPT permittivity and Born charges with their ground state (18 atoms, 16 k-points, further k-points of its own for the field's response): 60 s on 16 vCPUs (AMD EPYC).", "Together these used 19 vCPU-minutes."]}}